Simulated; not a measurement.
{"formula": "La3MnInS7", "space_group": "P6_3", "property": "relaxed structure and formation energy", "method": {"name": "r²SCAN", "program": "dft", "known_error": "On compounds other than oxides and halides in our tests, it missed measured formation enthalpies by 0.06 eV per atom and volumes by 1.6% on average. Its competing phases and elements may have used any of our builds. Put on one zero, their energies agreed within 0.13 meV per atom in nine of ten, but about one magnetic run in fifty ended in another state."}, "notes": ["A learned potential took the relaxation's first steps, and DFT finished it. No distortion of lower symmetry was looked for, except any that an order of spins or orbitals brings, so the crystal may be unstable against one.", "The hull is built from a list of measured and predicted phases of these elements, in the same method. Most of those were relaxed by a learned potential and then loosely by DFT, which in a few left the potential's cell as it was.", "In our tests the cohesive energies of 22 transition metals missed by 0.4 eV per atom on average, and a compound carries its elements' errors in proportion.", "A label such as S1 counts that element's sites, in the structure's order.", "Our list of phases has no other structure of this formula, so none was compared.", "r²SCAN can choose the wrong magnetic order, or give one to a crystal that really has none."], "caution": "Some of these results are doubtful; see the notes after them.", "values": {"formation_energy_eV_per_atom": -1.932, "energy_above_hull_meV_per_atom": 0, "cohesive_energy_eV_per_atom": 5.11, "band_gap_eV": 2.08, "gap_is_direct": false, "least_direct_gap_eV": 2.13, "density_g_per_cm3": 4.69, "volume_Å3_per_atom": 23.94, "magnetic_order": "antiferromagnetic", "kind_of_order_is_decided_in_this_method": true, "net_moment_μB_per_formula_unit": 0.0, "dimensions_of_bonding": 3, "is_polar": true, "nearest_neighbours_Å": {"In–S": 2.4, "Mn–S": 2.54, "La–S": 2.89}, "neighbours": {"La": "8 S (7 at 2.89 to 3.09 and 1 at 3.81 Å), 1 Mn at 3.58 Å and 1 In at 3.76 Å [1 more S at 4.18 Å]", "Mn": "6 S (3 at 2.54 and 3 at 2.67 Å) [MnS₆ octahedron, angles 84 to 93°]", "In": "4 S (1 at 2.40 and 3 at 2.46 Å) [InS₄ tetrahedron, angles 103 to 116°]", "S1": "1 In at 2.40 Å and 3 La at 2.89 Å", "S2": "1 In at 2.46 Å and 3 La (1 at 2.90, 1 at 2.99 and 1 at 3.09 Å)", "S3": "2 Mn at 2.54 and 2.67 Å and 4 La (3 at 2.92 to 3.03 and 1 at 3.81 Å)"}, "shortest_distances_of_other_pairs_Å": {"Mn–Mn": 3.17}, "lowest_mixture_of_other_formulas": [{"formula": "La3InS6", "space_group": "P2_12_12", "share_of_atoms": 0.833, "formation_energy_eV_per_atom": -2.094, "structure_is_from": "the Materials Project"}, {"formula": "MnS", "space_group": "F-43m", "share_of_atoms": 0.167, "formation_energy_eV_per_atom": -1.12, "structure_is_from": "the Materials Project"}], "energy_above_that_mixture_meV_per_atom": 0}, "structure": {"cell": {"a": 10.237, "c": 6.33}, "sites": [["La", "6c", 0.1473, 0.375, 0], ["Mn", "2a", 0, 0, 0.3006], ["In", "2b", "1/3", "2/3", 0.4268], ["S", "2b", "1/3", "2/3", 0.8064], ["S", "6c", 0.0846, 0.5711, 0.2591], ["S", "6c", 0.095, 0.2321, 0.5672]], "relaxed_in": "r²SCAN", "before_relaxation": {"source": "a guess, made by putting other elements into another crystal's structure, and relaxing or resizing it with learned potentials", "space_group": "P6_3", "cell": {"a": 10.221, "c": 6.392}, "sites": [["La", "6c", 0.1479, 0.3753, 0], ["Mn", "2a", 0, 0, 0.3012], ["In", "2b", "1/3", "2/3", 0.4286], ["S", "2b", "1/3", "2/3", 0.8059], ["S", "6c", 0.0844, 0.5703, 0.2609], ["S", "6c", 0.0958, 0.2327, 0.5717]]}}, "notes_on_the_results": {"notes": ["Through its 8 S, La shares faces with 2 La and 2 Mn, edges with 4 La and 1 In, and corners with 6 La, 2 Mn and 2 In. Through its 6 S, Mn shares faces with 6 La and 2 Mn, and corners with 6 La. Through its 4 S, In shares edges with 3 La, and corners with 6 La.", "The formation energy is relative to double hcp La, antiferromagnetic δ-Mn (lower in r²SCAN than its usual form), tetragonal In and orthorhombic S₈.", "The MnS in the mixture lies 45 meV per atom below its usual form, which is in space group Fm-3m (COD 9008675).", "The relaxed crystal is itself among the listed phases, one built by analogy with a form of La₃MnAlS₇.", "The band gap is indirect, from A to L. The least direct gap lies at A.", "Without a U, the gap in r²SCAN of a compound with moments on an open d shell can be several times too narrow."]}, "run_times": {"relaxation_and_ground_state": ["The learned potential PET-OMat, first guess at the structure, which DFT may not use (24 atoms): 8 s on 4 vCPUs (AMD EPYC).", "r²SCAN single point, 2 runs (24 atoms, 36 k-points, spin-polarised): 43 s (light settings) and 49 s on 4 vCPUs (AMD EPYC).", "r²SCAN single point, 8 runs (spin-polarised): from 20 s (24 atoms, 4×4×4 k-mesh, light settings) to 46 s (48 atoms, 32 k-points, light settings) on 16 vCPUs (AMD EPYC), summing to 4.5 min.", "r²SCAN relaxation, 2 runs (24 atoms, 36 k-points, spin-polarised): 33 s (6 steps) and 38 s (5 steps) on 16 vCPUs (AMD EPYC).", "r²SCAN single point with band energies, 3 runs (24 atoms, 96 k-points, spin-polarised): from 66 s (bands at 32 k-points) to 2.1 min (bands at 65 k-points) on 16 vCPUs (AMD EPYC), summing to 4.4 min.", "Together these used 2.8 vCPU-hours."]}}